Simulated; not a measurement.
{"formula": "NaP", "space_group": "P2_12_12_1", "property": "large polarons", "method": {"name": "r²SCAN, by Fröhlich's model and Feynman's solution of it, from the band masses, the Born charges and the vibrations at Γ", "program": "dft", "known_error": "In our tests on six simple semiconductors and halides, the electrons' coupling lay within 20% of the value that follows from measurements in five (listed by Devreese, arXiv:cond-mat/0004497) and was half of it in CuCl (whose measured phonon we took from memory), and holes, edges of d or f bands and compounds of Pb, Bi or Po weren't tested."}, "notes": ["Masses are in electron masses, at the polar phonons' energy from each band edge, and α is the Fröhlich coupling. The model leaves out short-range forces, which can trap a carrier whatever its α.", "Here k is in the reciprocal vectors of the cell that is given.", "The remaining notes are on the crystal's structure and ground state.", "The gap in r²SCAN is typically 20 to 30% too narrow, by our tests."], "caution": "Some of these results are doubtful; see the notes after them.", "structure": {"cell": {"a": 5.605, "b": 6.02, "c": 10.084}, "sites": [["Na", "4a", 0.1149, 0.1125, 0.4185], ["Na", "4a", 0.1557, 0.3349, 0.7843], ["P", "4a", 0.1121, 0.5566, 0.5338], ["P", "4a", 0.1543, 0.1798, 0.1166]], "relaxed_in": "r²SCAN", "starting_structure": "a measured one from the Crystallography Open Database"}, "values": {"electron_frohlich_coupling": 1.36, "electron_polaron_binding_meV": 28, "electron_polaron_mass_m_e": 0.59, "hole_frohlich_coupling": 1.52, "hole_polaron_binding_meV": 31, "hole_polaron_mass_m_e": 0.91, "mean_longitudinal_polar_phonon_meV": 20}, "ground_state": {"method": "r²SCAN", "program": "dft", "energy_above_hull_meV_per_atom": 0, "magnetic_order": "none"}, "notes_on_the_results": {"notes": ["ε∞ is 7.00 and ε₀ is 12.8, and 1/ε∞ − 1/ε₀, as a mean over directions, is 0.0665. The longitudinal polar modes that screen most lie between 9 and 33 meV. One mean stands for them only roughly.", "Electrons, at Γ: the conductivity mass is 0.44, and α uses ⟨√m⟩² = 0.52. Summed over the polar modes, α is 1.36, and with a mean phonon of 20 meV the length √(ħ/2mω) is 19.1 Å. The polaron is bound by 27.8 meV, and its mass is 0.59. By direction and band, the masses run from about 0.23 to 1.5 or more, so one mass stands for them only roughly.", "Holes, at a point near k = (0, 0.2, 0): the conductivity mass is 0.69, and α uses ⟨√m⟩² = 0.70. Summed over the polar modes, α is 1.52, and with a mean phonon of 20 meV the length √(ħ/2mω) is 16.4 Å. The polaron is bound by 31.2 meV, and its mass is 0.91. At 0.21 Å⁻¹ from this edge the band is still within 0.05 eV of it, where even the heaviest fitted mass would put it 0.18 eV away. So the band is flatter along that way than the model takes it to be, or has another valley there, and these carriers' values are rough.", "With so narrow a calculated gap, ε∞ and a light band's mass can be far off, and the polarons' values with them."]}, "run_times": {"this_property": ["r²SCAN DFPT Γ-point phonons, permittivity and Born charges with their ground state (16 atoms, 64 k-points, further k-points of its own for the field's response): 80 s on 16 vCPUs (AMD EPYC).", "r²SCAN single point with band energies, 2 runs (16 atoms, 36 k-points): 9 s (bands at 98 k-points) and 17 s (bands at 56 k-points) on 16 vCPUs.", "Together these used 28 vCPU-minutes."]}}